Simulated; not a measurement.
{"formula": "La3CoIn", "space_group": "C2/m", "property": "orbital make-up of the electronic states", "method": {"name": "r²SCAN, with Löwdin's projections of the states", "program": "our DFT code", "known_error": "In our tests on 61 crystals, our DFT code and VASP agreed within 0.05 eV on a centre and 1 point on a share nine times in ten, but another choice of orbitals often changes a share by 10 to 60% of itself, and typically moves a centre by 0.1 eV, or by 0.3 for an early metal's d and 0.7 for a metal's p."}, "notes": ["Our DFT code projects the states on free atoms' orbitals, made orthogonal by Löwdin's method, and our own script averages over energy, so counts and shares are approximate.", "A shell's centre is the mean energy of the middle 80% of its filled states, over all its element's atoms, and its marks are the means around their 10% and 90% points. Its count includes its share of the bonds, so a formally empty shell has one too.", "Energies are from the Fermi level, and states are counted down to −12 eV, or −17 for La 5d, In 5s and In 5p. A shell may have gaps between its marks, so its centre is a mean and needn't be a level. Weight in a distant band can pull a mark far out, and the centre too.", "Densities of states are of both spins, and are converged to about 5%, except beside narrow peaks and in dips. Those at the Fermi level are averaged over about 0.1 eV, so beside a steep edge they take in its tail.", "The rest of the states lies in shells that aren't named, such as most elements' outer s, or in no orbital, as between the atoms. Most metals' empty p shells aren't projected on, so their neighbours' counts and shares take in part of that weight.", "The d shell of La is wide enough to take in part of the neighbours' states, so its weight in the filled states and at the Fermi level can be too high.", "The f shell of La is empty in the free atom, so its count is mixed in from other states, and its weight in the filled states and at the Fermi level depends much on the projection.", "These states are calculated without spin–orbit coupling, which would split In 5p.", "The remaining notes are on the crystal's structure and ground state.", "r²SCAN puts the magnetic metals Cr, Fe and Co too low in energy beside many of their compounds, so one that has been made can seem unstable, most of all where that element is among its competing phases."], "caution": "The crystal's structure or ground state is in some doubt; see the notes after the results.", "values": {"filled_shells": {"La 5d": {"electrons_per_atom": 2.2, "centre_eV": -1.49, "lower_mark_eV": -3.3, "upper_mark_eV": -0.3}, "La 4f": {"electrons_per_atom": 0.2, "centre_eV": -1.22, "lower_mark_eV": -2.2, "upper_mark_eV": -0.2}, "Co 3d": {"electrons_per_atom": 7.9, "centre_eV": -1.68, "lower_mark_eV": -2.3, "upper_mark_eV": -1.1}, "In 5s": {"electrons_per_atom": 1.2, "centre_eV": -5.36, "lower_mark_eV": -6.4, "upper_mark_eV": -3.3}, "In 5p": {"electrons_per_atom": 2.1, "centre_eV": -1.42, "lower_mark_eV": -3.8, "upper_mark_eV": -0.4}}, "states_at_the_fermi_level_per_eV_per_atom": 0.75, "mean_states_per_eV_per_atom_in_ranges_from_the_fermi_level": {"−1.5 to 0 eV": 1.1, "−0.3 to 0 eV": 0.88, "0 to 0.3 eV": 0.83, "0 to 1.5 eV": 1.06}, "shares_at_the_fermi_level_percent": {"La 5d": 58, "In 5p": 13, "Co 3d": 9, "La 4f": 7, "In 5s": 1, "the rest": 13}, "states_at_the_fermi_level_per_eV_per_atom_of_its_element": {"La 5d": 0.73, "La 4f": 0.086, "Co 3d": 0.34, "In 5s": 0.039, "In 5p": 0.48}}, "structure": {"cell": {"a": 12.322, "b": 5.672, "c": 9.468, "beta": 114.45}, "sites": [["La", "4i", 0.0878, 0, 0.2244], ["La", "4i", 0.1635, 0, 0.656], ["La", "4i", 0.3675, 0, 0.0929], ["Co", "4i", 0.126, 0, 0.9343], ["In", "4i", 0.3991, 0, 0.5445]], "relaxed_in": "r²SCAN", "starting_structure": "a calculated one from the Alexandria database"}, "ground_state": {"method": "r²SCAN", "program": "our DFT code", "energy_above_hull_meV_per_atom": 93, "magnetic_order": "none"}, "notes_on_the_results": {"notes": ["Within 1.5 eV of the Fermi level the density of states, per eV and atom and averaged over about 0.1 eV, is highest (2.65) at the lower end of that range. Within 1.5 eV of the Fermi level it is lowest (0.75) at −0.50 eV.", "The remaining notes are on the crystal's structure and ground state.", "Another structure of this formula, one built by analogy with a form of La₃CoTl, in space group P6_3/mmc, lies 92 meV per atom below the crystal."]}, "run_times": {"this_property": ["Our DFT code, r²SCAN single point with density of states (10 atoms, 7×7×7 k-mesh, 13×13×13 k-mesh for the density of states): 2.2 min on 16 vCPUs (Intel Xeon)."]}}